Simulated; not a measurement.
{"formula": "La3Cu2Si4", "space_group": "C2/m", "property": "optical response and colour of a metal", "method": {"name": "r²SCAN", "program": "dft", "known_error": "In our tests on 21 metals, its reflectance near 633 nm missed the measured one by 4 percentage points in the median, but by 19 to 28 in copper, TiN and AuAl₂, and in an earlier test by 38 in VN."}, "notes": ["The spectrum is that of independent particles, without local fields or spin–orbit coupling. The free electrons' damping isn't calculated, but taken as 0.1 eV. The transitions between bands are smeared by 0.1 eV, and their lifetimes, which would smooth peaks and dips, are left out.", "A reflectance is a flat surface's at normal incidence, and the colour is that of its mirror reflection in daylight. They and ε are means over polarisations. The film is free-standing and has that mean ε, and the sunlight is AM1.5G. The sphere is far smaller than the wavelength, and a value for a range is a mean over photon energy.", "r²SCAN puts the filled d bands of Cu too high, so any transitions from them begin too low, in a true metal by some tenths of an eV. r²SCAN misplaces the f levels of La, so the transitions from or to them are unreliable.", "The lowest plasmon is taken as the first energy at which ε₁ rises through zero with an ε₂ under 2, or under 5 if that zero is sharp. The strongest peak of energy loss can lie far higher. Over 8 eV ε₁ often grazes zero, so the plasmon can be many eV wide, and another zero could have counted. Its energy hasn't been tested against measurement."], "structure": {"cell": {"a": 11.285, "b": 4.139, "c": 8.352, "beta": 97.56}, "sites": [["La", "2a", 0, 0, 0], ["La", "4i", 0.3378, 0, 0.3332], ["Cu", "4i", 0.3894, 0, 0.7193], ["Si", "4i", 0.0587, 0, 0.3874], ["Si", "4i", 0.2818, 0, 0.94]], "relaxed_in": "r²SCAN", "starting_structure": "a calculated one from the Alexandria database"}, "values": {"unscreened_plasma_energy_of_free_electrons_eV": 2.8, "least_unscreened_plasma_energy_over_polarisations_eV": 1.74, "polarisation_of_plasmon_and_onset": "in the direction in which the crystal conducts best", "lowest_plasmon_eV": 13.86, "interband_onset_eV": null, "reflectance_percent": {"450 nm": 42, "550 nm": 44, "633 nm": 47, "650 nm": 48}, "permittivity_at_633_nm": {"ε1": 2.8, "ε2": 16}, "interband_ε2": {"0.5 eV": 29, "0.75 eV": 21, "1 eV": 21, "1.25 eV": 19, "1.5 eV": 20, "2 eV": 15, "3 eV": 13, "5 eV": 9.6}, "colour_CIELAB": {"L*": 72, "a*": 1, "b*": 2, "C*": 2}, "sunlight_absorbed_by_an_opaque_piece_percent": 52, "daylight_through_a_10_nm_film_percent": 31, "width_of_hyperbolic_range_eV": 0.0, "absorption_of_a_small_sphere_in_water_um2_per_um3": {"400 to 700 nm": 15, "700 to 1350 nm": 5.4}, "mean_interband_ε2_from_800_to_2500_nm": 21}, "ground_state": {"method": "r²SCAN", "program": "dft", "energy_above_hull_meV_per_atom": 0, "magnetic_order": "none"}, "notes_on_the_results": {"notes": ["The free electrons' plasma energy is 2.80 eV (3.2 along b, 3.2 at 38° from c and 1.7 at 45° from a). The plasmon is given for light polarised in the direction in which the crystal conducts best. That polarisation's ε₁ first rises through zero at 0.73 eV, but with an ε₂ of 24 that is too damped to count as a plasmon. The lowest zero that is sharp, or has little loss, is the plasmon at 13.86 eV.", "For light polarised in the direction in which the crystal conducts best, the ε₂ of the transitions between bands is already over 1 at 0.3 eV, the lowest energy that is looked at, so no onset is given. A clear window, in which it stays under 1 just above the plasmon, is looked for only where the plasmon lies under 5 eV.", "At 633 nm, depending on the polarisation, the reflectance runs from 46 to 49%, a contrast of 3 points.", "The absorption of a small sphere of it in water has no strong, clear peak between 0.5 and 5 eV, but rises to 50 μm² per μm³ by 5 eV. The sphere's plasmon needs ε₁ near −3.5 and a small ε₂.", "From 3.29 eV to 4.46 eV, ε₁ is negative for one polarisation and positive for another, and that is the widest of several such stretches. But to count as hyperbolic it has to be larger in size than ε₂ in both, and no such range is 0.05 eV wide. Within that stretch it comes nearest at 4.16 eV, where ε is −1.1 + 9.3i at 37° from c and 2.9 + 11i at 45° from a."]}, "run_times": {"this_property": ["r²SCAN single point with independent-particle optics (9 atoms, 384 k-points, 137 bands, k·p interpolation between the k-points): 60 s on 16 vCPUs (AMD EPYC)."]}}